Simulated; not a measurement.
{"step": "Ni(CH2CHCH2)* → Ni* + CH2CHCH2*", "face": "NiSi₂(111)", "about": "Part of a network of reactions for the thermal atomic layer deposition of NiSi2 on itself. The slab was cut from the crystal at rev-vdW-DF2's lattice (a = 5.437 Å), and is 10.9 Å thick, with its lowest 50% of atoms held and Si outermost. In rev-vdW-DF2 it had the lowest surface energy of 18 endings of 9 low-index faces that aren't polar, each in its smallest cell, at chemical potentials midway between those of the film's equilibria with its two neighbouring solids. In rev-vdW-DF2's tests of this slab with Cl, CO and an adatom, a finer k-mesh than the energies' moved an energy of adsorption by up to 0.02 eV (2.5%), a wider cell (where the site was the same) by 0.009 eV (1.1%), and more held layers by 0.01 eV (1.2%), where the percentages are of those energies' mean size.", "method": "Plane-wave PAW DFT in our DFT code. rev-vdW-DF2 made the structures and vibrations, from starts that learned potentials proposed, and r²SCAN+rVV10, optB88-vdW and RPBE are single points on those structures. optB88-vdW is close kin to rev-vdW-DF2, so their agreement shows little, and RPBE has no dispersion, so it binds large fragments too weakly. A star marks what is adsorbed. Each fragment is alone in its cell on a clean face, where a film that grows is crowded and rough. Energies are electronic, with no zero-point energy unless they say so. The slab is Ni36Si72, with its lowest 54 atoms held, in a cell of 1.15 nm² by 27.5 Å, with a dipole correction. Its k-mesh is 2×2 shifted for structures and 3×3 shifted for energies, which are extrapolated from a Gaussian smearing of 0.2 eV. Each energy had a search for lower electronic states. rev-vdW-DF2's also tested for a magnet, and the other methods have spin only where it found one. Wavenumbers are with the slab held still, so by the reduced mass the stretch of a bond to one of its atoms is too low, by up to about half where that atom is much the lighter. Reactants and products are each at their lowest found, and apart, from runs that aren't among those timed here. Atoms count as bonded within 1.22 times the sum of their covalent radii plus 0.1 Å, and hollows of different stacking aren't told apart.", "search": "The learned potential PET-MAD began 32 scans, and refined the lowest, which it also tried at 24 other places. Another learned potential climbed from 32 copies of the lowest tops. DFT tried 3 of the lowest paths, and a lower one may exist. Moves between sites and conformers are taken to be faster than the step. One calculator jumped between all these structures, which is the likely cause of any warning on its trajectory's energy.", "known_errors": ["Against 15 barriers of small molecules on Ru, Rh, Ir and NiAl, derived from measurements (three are those of functionals that match molecular beams, one of them RPBE), the mean absolute error was 0.41 eV (46% of the mean size) in rev-vdW-DF2, 0.50 (55%) in r²SCAN+rVV10, 0.35 (39%) in optB88-vdW and 0.16 (18%) in RPBE. On average rev-vdW-DF2 put the 7 from the gas 0.56 eV (77%) too low, the 5 splittings on the surface 0.29 eV (31%) too low and the 3 recombinations 0.28 eV (22%) too high. In rev-vdW-DF2, 29 differences between them of over 0.2 eV (0.87 on average) were 58% off, and 86% had the right sign. So rev-vdW-DF2 missed our pass mark (0.2 eV and 25%, with differences under 50% off and 85% right in sign). RPBE met it. Trends between faces are barely tested. No measured case had a halogen, a precursor or a large ligand, or was on Mo or a silicide.", "In all 26 whole reactions that were checked against tabulated enthalpies (of metal halides, carbonyls and RuO₄), all four methods put the way from the gaseous precursor to the film too far uphill, by a mean 1.6 to 1.9 eV a molecule (47% to 57% of the mean size). Their spread doesn't show this error, and how it's shared among the steps is unknown.", "A random 162 steps were searched again on PET-MAD alone, about three times as hard and from another seed. In rev-vdW-DF2 its top was over 0.1 eV lower (about 14% of a typical barrier) in 24, and that much higher in 11. Only 10 of the lower ones were converged saddles that lead to the products, and those were at most 0.5 eV lower.", "As a test of the program alone, VASP made r²SCAN+rVV10 single points on the same structures for 1099 steps of smaller fragments without spin. Its barriers differed from our DFT code's by a mean 0.004 eV (0.6% of their mean size), and by at most 0.03."], "outcome": "The top is a saddle that was converged on DFT's forces, with a negative curvature along its mode. DFT relaxations from its two sides gave the structures before and after it. Those could stop at 0.05 eV/Å, so either may be a shelf and no true minimum. The saddle's mode hardly changes the reacting Ni–C distance, so it's mainly another motion, such as a turn, a slide or an approach to the slab.", "top_above_the_reactants_eV": {"rev-vdW-DF2": 0.88, "r²SCAN+rVV10": 0.98, "optB88-vdW": 0.82, "RPBE": 0.82, "range": "0.16 eV, 18% of their mean size (0.16 eV without RPBE)"}, "reaction_energy_eV": {"rev-vdW-DF2": 0.27, "r²SCAN+rVV10": 0.3, "optB88-vdW": 0.24, "RPBE": 0.3, "range": "0.06 eV, 22% of their mean size (0.06 eV without RPBE)", "signs": "agree"}, "rates": {"about": "By transition-state theory, at kT/h over the highest in free energy of the top and the two sides, with no tunnelling, diffusion or count of equivalent paths. Where two fragments meet, a constant is per site, and is to be multiplied by both coverages. The adsorbate's atoms vibrate harmonically on a rigid slab, with imaginary modes and those under 50 cm⁻¹ raised to that, which understates the entropy of what is loosely bound.", "°C": [200, 300, 400], "forward": {"rev-vdW-DF2_zero_point_change_to_the_top_eV": -0.02, "rev-vdW-DF2_prefactor_over_the_top_at_300_°C_per_s": "3.3e+12", "log10_rate_constant_per_s": {"rev-vdW-DF2": [3.4, 5.0, 6.1], "r²SCAN+rVV10": [2.3, 4.1, 5.4], "optB88-vdW": [4.0, 5.5, 6.5], "RPBE": [4.0, 5.5, 6.5], "range": [1.7, 1.4, 1.1], "range_without_RPBE": [1.7, 1.4, 1.1]}}, "backward": {"rev-vdW-DF2_zero_point_change_to_the_top_eV": -0.02, "rev-vdW-DF2_prefactor_over_the_top_at_300_°C_per_s": "2.7e+13", "log10_rate_constant_per_s": {"rev-vdW-DF2": [7.1, 8.3, 9.1], "r²SCAN+rVV10": [6.4, 7.7, 8.6], "optB88-vdW": [7.4, 8.5, 9.3], "RPBE": [8.0, 9.0, 9.7], "range": [1.6, 1.3, 1.1], "range_without_RPBE": [1.0, 0.8, 0.7]}}}, "in_rev-vdW-DF2": {"apart": {"Ni(CH2CHCH2)*": "Ni to 3 Ni and 4 Si; C to 1 Si", "Ni*": "Ni to 3 Ni and 4 Si", "CH2CHCH2*": "C to 1 Si (×3)"}, "along_the_path": {"before": {"eV_against_the_top_on_the_structures_mesh": -0.09, "parting_Ni1–C7_Å": 2.01, "bonded": "Ni to 1 Ni and 2 Si; C to 1 Si"}, "top": {"eV_against_the_top_on_the_structures_mesh": 0.0, "parting_Ni1–C7_Å": 2.02, "bonded": "Ni to 1 Ni and 3 Si; C to 1 Si"}, "after": {"eV_against_the_top_on_the_structures_mesh": -0.53, "parting_Ni1–C7_Å": 3.71, "bonded": "Ni to 3 Ni and 4 Si; C to 1 Si"}}, "at_the_top": {"bonds_to_the_slab_Å": {"Ni1–Si(s)": [2.26, 2.27, 2.78], "Ni1–Ni(s)": [2.48], "C2–Si(s)": [1.96]}, "own_bonds_Å": {"C2–H3": 1.1, "C2–H4": 1.11, "Ni1–C5": 2.12, "C2–C5": 1.5, "C5–H6": 1.1, "Ni1–C7": 2.02, "C5–C7": 1.4, "C7–H8": 1.09, "C7–H9": 1.09}, "bader_charge_e": -0.58, "bader_charges_e": {"Ni1": 0.04, "C2": -0.58, "H3": 0.02, "H4": 0.03, "C5": -0.07, "H6": 0.03, "C7": -0.14, "H8": 0.03, "H9": 0.04}, "work_function_eV": {"clean": 4.74, "with_it": 4.34}, "d_band_centre_of_the_bonded_atoms_when_clean_eV": -2.67, "largest_move_of_a_slab_atom_Å": 0.24, "wavenumbers_cm-1": "19i 82 137 180 187 207 299 362 410 536 675 696 848 878 933 1004 1081 1166 1220 1353 1386 1469 2909 2962 3017 3027 3101", "structure_Å": "Ni1 0.00 0.00 1.15; C2 2.63 -1.27 1.96; H3 3.14 -0.30 2.11; H4 3.18 -2.04 2.54; C5 1.21 -1.21 2.42; H6 0.70 -2.17 2.49; C7 0.62 -0.11 3.07; H8 1.22 0.77 3.31; H9 -0.28 -0.26 3.68; Si(s) -0.81 0.47 -1.47; Ni(s) 1.12 -0.65 -0.97; Si(s) -0.75 -1.78 -0.03; Si(s) 1.19 1.54 0.01; Si(s) 2.97 -1.69 0.07"}}, "run_times": ["a search for a fragment's poses with the learned potential PET-MAD (117 atoms): 352 s on 16 vCPUs (AMD EPYC).", "a search for a step's saddles with the learned potential PET-MAD (117 atoms): 1,148 s on 16 vCPUs (AMD EPYC).", "rev-vdW-DF2 search for a saddle and its ends in our DFT code, with the learned potential PET-MAD choosing the steps, 2 runs (117 atoms): 513 to 598 s each on 16 vCPUs (AMD EPYC).", "rev-vdW-DF2 relaxation of a slab in our DFT code (108 atoms): 33 s on 16 vCPUs (AMD EPYC).", "rev-vdW-DF2 single point on a slab in our DFT code, with a search for lower electronic states, 3 runs (108 to 117 atoms): 26 to 305 s each on 16 vCPUs (AMD EPYC).", "r²SCAN+rVV10 single point on a slab in our DFT code, with a search for lower electronic states, 2 runs (108 to 117 atoms): 128 to 176 s each on 16 vCPUs (AMD EPYC).", "optB88-vdW single point on a slab in our DFT code, with a search for lower electronic states, 2 runs (108 to 117 atoms): 47 to 63 s each on 16 vCPUs (AMD EPYC).", "RPBE single point on a slab in our DFT code, with a search for lower electronic states, 2 runs (108 to 117 atoms): 42 to 45 s each on 16 vCPUs (AMD EPYC).", "searches for saddles and their ends with a learned potential, and not DFT (117 atoms): 52 s on one shared H100.", "rev-vdW-DF2 force constants of an adsorbate by finite differences in our DFT code, 2 runs (117 atoms): 343 to 432 s each on 16 vCPUs (AMD EPYC)."]}